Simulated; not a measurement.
{"formula": "Na4OI2", "space_group": "I4/mmm", "property": "spin–orbit splittings at the band edges", "method": {"name": "r²SCAN with spin–orbit coupling", "program": "dft", "known_error": "In our tests on 11 semiconductors with no atom heavier than tellurium, r²SCAN's split-off energies were typically 5% under the measured ones (in Carrier and Wei, arXiv:cond-mat/0403409), while its gaps are usually too narrow, and its spin splittings have had only one test against measurement (Sakano et al., arXiv:1205.3005)."}, "notes": ["The bands, and so the gap, were made self-consistent with spin–orbit coupling, with no atom moved.", "The crystal has an inversion, which with time reversal keeps every level twofold, so no band's spins are split.", "The remaining notes are on the crystal's structure and ground state.", "The gap in r²SCAN is typically 20 to 30% too narrow, by our tests."], "structure": {"cell": {"a": 4.642, "c": 15.936}, "sites": [["Na", "4c", 0, 0.5, 0], ["Na", "4e", 0, 0, 0.142], ["O", "2a", 0, 0, 0], ["I", "4e", 0, 0, 0.348]], "relaxed_in": "r²SCAN", "starting_structure": "a measured one from the Crystallography Open Database"}, "values": {"r²SCAN_gap_without_the_coupling_eV": 3.01, "r²SCAN_gap_with_the_coupling_eV": 2.98, "valence_top_at": "Γ", "conduction_bottom_at": "Γ", "valence_split_off_energy_eV": 0.094, "valence_spin_splitting_meV": 0, "valence_spin_splitting_coefficient_α_eV_Å": 0, "conduction_spin_splitting_meV": 0, "conduction_spin_splitting_coefficient_α_eV_Å": 0}, "ground_state": {"method": "r²SCAN", "program": "dft", "energy_above_hull_meV_per_atom": 0, "magnetic_order": "none"}, "notes_on_the_results": {"notes": ["Without the coupling, the valence edge at Γ has three levels within 164 meV. With it, the second pair of levels there lies 44 meV lower than the first, and the third 210 meV lower. That fits one threefold level which the crystal field has split, with a split-off energy of 94 meV, though the levels' orbitals weren't examined.", "Without the coupling, the conduction edge isn't a threefold level that lies clear of the other bands, so it gets no split-off energy."]}, "run_times": {"this_property": ["r²SCAN+SOC single point with band energies (7 atoms, 75 k-points, with a search for the band edges over many further k-points): 5 s on 16 vCPUs (AMD EPYC)."]}}